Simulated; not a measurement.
{"formula": "K2CdBr3Cl", "space_group": "Immm", "property": "Bader charges", "method": {"name": "r²SCAN+rVV10, with Bader's analysis of the density", "program": "our DFT code", "known_error": "In our tests on over 100 crystals, our DFT code's and VASP's mean charges of an element differed by 0.01 e in the median, and by about 0.3 e at most, in perchlorates, where our DFT code's match a calculation with all the electrons."}, "notes": ["Sites are numbered by element in the order of the structure's list, and are given only where an element's atoms differ by 0.05 e or more.", "A Bader charge is not an oxidation state: in a salt it's usually smaller, and in an alloy it also counts how the atoms share the space.", "Our own script averages the atoms' charges, and gives any maximum of the density on a bond between two like atoms of a non-metal or metalloid to those atoms.", "The remaining notes are on the crystal's structure and ground state.", "The gap of a halide in r²SCAN+rVV10 is typically 25 to 35% too narrow, by our tests."], "structure": {"cell": {"a": 5.177, "b": 5.404, "c": 16.321}, "sites": [["K", "4i", 0, 0, 0.364], ["Cd", "2a", 0, 0, 0], ["Br", "2d", 0.5, 0, 0.5], ["Br", "4i", 0, 0, 0.1674], ["Cl", "2b", 0, 0.5, 0.5]], "relaxed_in": "r²SCAN+rVV10", "starting_structure": "a calculated one from the Alexandria database"}, "values": {"mean_charges_e": {"K": 0.88, "Cd": 1.13, "Br": -0.72, "Cl": -0.73}, "charges_of_unlike_sites_e": {"Br1": -0.68, "Br2": -0.74}, "mean_basin_volumes_Å3": {"K": 23.7, "Cd": 15.7, "Br": 43.0, "Cl": 30.7}}, "ground_state": {"method": "r²SCAN+rVV10", "program": "our DFT code", "energy_above_hull_meV_per_atom": 48, "magnetic_order": "none"}, "notes_on_the_results": {"notes": ["The basins leave out 2% of the cell, where the density is under 0.001 electrons per bohr³."]}, "run_times": {"this_property": ["Our DFT code, r²SCAN+rVV10 single point with Bader charges (7 atoms, 200 k-points): 27 s on 4 vCPUs (Intel Xeon)."]}}